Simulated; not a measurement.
{"formula": "Ag3SbF8", "space_group": "C222", "property": "relaxed structure and formation energy", "method": {"name": "r²SCAN+rVV10", "program": "dft", "known_error": "On layered crystals in our tests, it missed measured formation enthalpies by 0.08 eV per atom and volumes by 1.9% on average; but in 131 F-rich crystals, r²SCAN+rVV10, mostly without a U, made every volume smaller than the measured one, by 6% on average. Its competing phases and elements may have used any of our builds. Put on one zero, their energies agreed within 0.13 meV per atom in nine of ten, but about one magnetic run in fifty ended in another state."}, "notes": ["The values with spin–orbit coupling rest on a further run, with no atom moved. All the others leave it out.", "The hull is built from a list of measured and predicted phases of these elements, in the same method. Most of those were relaxed by a learned potential and then loosely by DFT, which in a few left the potential's cell as it was.", "In our tests the cohesive energies of 22 transition metals missed by 0.4 eV per atom on average, and a compound carries its elements' errors in proportion.", "A label such as Ag1 counts that element's sites, in the structure's order.", "The formation energy is relative to fcc Ag, rhombohedral Sb and F₂ molecules.", "Our list of phases has no other structure of this formula, so none was compared.", "r²SCAN+rVV10 puts Cu's and Ag's filled d levels too high, so such a compound's gap is typically 1 to 2 eV too narrow, and can close."], "caution": "Some of these results are doubtful; see the notes after them.", "structure": {"cell": {"a": 5.706, "b": 7.759, "c": 8.963}, "sites": [["Ag", "2a", 0, 0, 0], ["Ag", "4k", 0.25, 0.25, 0.8007], ["Sb", "2d", 0, 0, 0.5], ["F", "4g", 0, 0.2712, 0], ["F", "4h", 0, 0.2425, 0.5], ["F", "8l", 0.2308, -0.0045, 0.6535]], "relaxed_in": "r²SCAN+rVV10", "before_relaxation": {"source": "a calculated one from the Alexandria database", "space_group": "C222", "cell": {"a": 6.017, "b": 10.582, "c": 7.862}, "sites": [["Ag", "2a", 0, 0, 0], ["Ag", "4k", 0.25, 0.25, 0.7865], ["Sb", "2d", 0, 0, 0.5], ["F", "4g", 0, 0.2018, 0], ["F", "4h", 0, 0.183, 0.5], ["F", "8l", 0.2261, 0.0064, 0.6731]]}}, "values": {"formation_energy_eV_per_atom": -1.76, "energy_above_hull_meV_per_atom": 129, "cohesive_energy_eV_per_atom": 3.38, "band_gap_eV": 1.58, "gap_is_direct": true, "least_direct_gap_eV": 1.58, "density_g_per_cm3": 5.0, "volume_Å3_per_atom": 16.53, "magnetic_order": "none", "formation_energy_with_spin_orbit_eV_per_atom": -1.754, "band_gap_with_spin_orbit_eV": 1.53, "least_direct_gap_with_spin_orbit_eV": 1.53, "dimensions_of_bonding": 3, "is_polar": false, "nearest_neighbours_Å": {"Sb–F": 1.88, "Ag–F": 2.1}, "neighbours": {"Ag1": "2 F at 2.10 Å (180° apart) and 4 Ag at 3.00 Å", "Ag2": "4 F (2 at 2.29 and 2 at 2.38 Å) and 2 Ag at 3.00 Å [AgF₄, with angles of 78, 113, 114 and 118°]", "Sb": "6 F (2 at 1.88 and 4 at 1.90 Å) [SbF₆ octahedron]", "F1": "3 Ag (1 at 2.10 and 2 at 2.29 Å)", "F2": "1 Sb at 1.88 Å", "F3": "1 Sb at 1.90 Å and 1 Ag at 2.38 Å (Sb–F–Ag 115°)"}, "shortest_distances_of_other_pairs_Å": {"Ag–Sb": 3.61}, "lowest_mixture_of_other_formulas": [{"formula": "AgSbF6", "space_group": "Ia-3", "share_of_atoms": 0.667, "formation_energy_eV_per_atom": -2.25, "structure_is_from": "the Materials Project"}, {"formula": "AgF", "space_group": "P6_3/mmc", "share_of_atoms": 0.333, "formation_energy_eV_per_atom": -1.169, "structure_is_from": "our own calculations"}], "energy_above_that_mixture_meV_per_atom": 129}, "notes_on_the_results": {"notes": ["DFT reaches this structure both by itself and after a learned potential has taken the relaxation's first steps. No distortion of lower symmetry was looked for, except any that an order of spins or orbitals brings, so the crystal may be unstable against one.", "The crystal's relaxation moved far from the starting structure.", "Through its 2 F, Ag1 shares corners with 4 Ag (Ag–F–Ag 86°). Through its 4 F, Ag2 shares corners with 4 Ag (Ag–F–Ag 86 to 172°) and 2 Sb. Through its 6 F, Sb shares corners with 4 Ag.", "The crystal's strongest bonds, judged by their lengths, formed layers before its relaxation, and now form a three-dimensional network. A bond that joins them, Ag–F, has shortened from 2.73 to 2.38 Å.", "The AgF in the mixture lies 30 meV per atom below a measured form, which is in space group Fm-3m (COD 9008598).", "No moments survive from a start with parallel spins.", "The band gap is direct, at Γ."]}, "run_times": {"relaxation_and_ground_state": ["The learned potential PET-MAD, first guess at the structure, which DFT may not use (12 atoms): 21 s on 4 vCPUs (AMD EPYC).", "r²SCAN+rVV10 single point, 4 runs (12 atoms): from 9 s (32 k-points) to 23 s (240 k-points) on 4 vCPUs (AMD EPYC), summing to 75 s.", "r²SCAN+rVV10 relaxation, 4 runs (12 atoms): from 9 s (32 k-points, 2 steps) to 38 s (48 k-points, 12 steps) on 4 vCPUs (AMD EPYC), summing to 79 s.", "r²SCAN+rVV10 single point with band energies (12 atoms, 48 k-points, bands at 70 k-points): 9 s on 16 vCPUs (AMD EPYC).", "r²SCAN+rVV10 single point with band energies (12 atoms, 48 k-points, bands at 20 k-points): 12 s on 4 vCPUs (AMD EPYC).", "r²SCAN+rVV10+SOC single point with band energies (12 atoms, 32 k-points, bands at 10 k-points): 10 s on 16 vCPUs (AMD EPYC).", "Together these used 18 vCPU-minutes."]}}